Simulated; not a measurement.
{"formula": "Sc4InSe6", "space_group": "Cmcm", "property": "electric field gradients and quadrupole couplings", "method": {"name": "r²SCAN", "program": "dft", "known_error": "In our tests on 74 crystals, 83 quadrupole couplings of various elements lay typically 10% from the measured ones, and within 25% four times in five, though small ones can be far off."}, "notes": ["The gradients are for atoms at rest. Vzz is the tensor's principal value of largest size. A coupling is the size of eQVzz/h, for the isotope's tabulated quadrupole moment Q (Stone, IAEA, INDC(NDS)-0833, 2021). A site's number counts its element's sites in the structure's order.", "Spin–orbit coupling is left out, which can move the gradients at and beside In. In our tests it moved some heavy elements' by next to nothing, and Bi's in Bi₂Se₃ by over half."], "caution": "Some of these results are doubtful; see the notes after them.", "structure": {"cell": {"a": 3.901, "b": 12.982, "c": 20.413}, "sites": [["Sc", "8f", 0, 0.0895, 0.1302], ["Sc", "8f", 0, 0.3656, 0.0409], ["In", "4c", 0, 0.8268, 0.25], ["Se", "4a", 0, 0, 0], ["Se", "4c", 0, 0.1553, 0.25], ["Se", "8f", 0, 0.273, 0.5816], ["Se", "8f", 0, 0.4572, 0.1544]], "relaxed_in": "r²SCAN", "starting_structure": "a calculated one from the Alexandria database"}, "values": {"sites": {"Sc1": {"Vzz_1e21_V_per_m2": -0.51, "asymmetry": 0.31, "isotope": "45Sc", "quadrupole_coupling_size_MHz": 2.73, "highest_NQR_line_MHz": 0.58}, "Sc2": {"Vzz_1e21_V_per_m2": -2.8, "asymmetry": 0.02, "isotope": "45Sc", "quadrupole_coupling_size_MHz": 14.9, "highest_NQR_line_MHz": 3.19}, "In": {"Vzz_1e21_V_per_m2": 9.64, "asymmetry": 0.19, "Vzz_axis": "along c", "isotope": "115In", "quadrupole_coupling_size_MHz": 180, "highest_NQR_line_MHz": 29.9}, "Se1": {"Vzz_1e21_V_per_m2": -1.43, "asymmetry": 0.81}, "Se2": {"Vzz_1e21_V_per_m2": 3.22, "asymmetry": 0.64}, "Se3": {"Vzz_1e21_V_per_m2": -3.71, "asymmetry": 0.26}, "Se4": {"Vzz_1e21_V_per_m2": -4.52, "asymmetry": 0.58}}}, "ground_state": {"method": "r²SCAN", "program": "dft", "energy_above_hull_meV_per_atom": 114, "magnetic_order": "none"}, "notes_on_the_results": {"notes": ["By Löwdin's projections, In's p orbital along the axis of Vzz holds 0.29 electrons, and the two across it 0.41 each on average. These counts move charge from anions to cations, so they compare only between sites with like neighbours, and to about 0.03 electron. In our tests an imbalance of under 0.2 electron followed the gradient poorly.", "At Sc1, Sc2, Se1, Se2, Se3 and Se4, a coarser mesh of k-points may change the gradient by up to a quarter, or by 0.04 × 10²¹ V/m² where it is small.", "Where the asymmetry is near 1, Vzz's sign and axis say little."]}, "run_times": {"this_property": ["r²SCAN single point with electric field gradients, 2 runs (22 atoms): 38 s (216 k-points) and 72 s (384 k-points) on 16 vCPUs (Intel Xeon).", "r²SCAN single point (22 atoms, 216 k-points): 53 s on 16 vCPUs (Intel Xeon).", "Together these used 43 vCPU-minutes."]}}